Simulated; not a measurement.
{"formula": "Rb2Pb4O7", "space_group": "P-1", "property": "surface energy and band edges", "of": {"face": "(0 1 0)", "termination": "Rb2PbO2, with O at 1.06 Å beneath it as cut"}, "method": {"name": "r²SCAN on a slab, with HSE06 for the band edges that are marked so", "program": "dft", "known_error": "In our tests on ten faces, ionisation energies were on average 0.4 eV off in HSE06 and 0.8 in r²SCAN, and up to 1.1 and 1.7 too low (MgO), and seven faces' affinities 0.3 and 0.4 eV off on average, and up to 0.9 and 1.2; the surface energy is untested."}, "notes": ["The cut breaks 11.6 Rb–O (2.92 to 2.93 Å) bonds per nm², for the two new faces together.", "The slab is bare and stoichiometric. A learned potential (PET-OMat) chose its cut and starting positions, from which r²SCAN relaxed it, with its middle held. A reconstruction may have been missed.", "The remaining notes are on the crystal's structure and ground state.", "The gap in r²SCAN is typically 20 to 30% too narrow, by our tests."], "values": {"surface_energy_J_per_m2": 0.31, "ionisation_energy_eV": 4.44, "electron_affinity_eV": 3.08, "ionisation_energy_hse06_eV": 4.83, "electron_affinity_hse06_eV": 2.9, "gap_at_face_eV": 1.36, "tensile_surface_stress_averaged_over_directions_N_per_m": -0.1, "outer_atoms_move_out_from_slab_middle_A": {"Rb": -0.19, "Pb": 0.08, "O": -0.07}}, "structure": {"cell": {"a": 6.685, "b": 7.393, "c": 10.446, "alpha": 101.59, "beta": 99.19, "gamma": 90.01}, "sites": [["Rb", "2i", 0.0764, 0.3309, 0.3148], ["Rb", "2i", 0.4185, 0.6685, 0.685], ["Pb", "2i", 0.0924, 0.8512, 0.3755], ["Pb", "2i", 0.2423, 0.1079, 0.9678], ["Pb", "2i", 0.2659, 0.6622, 0.0635], ["Pb", "2i", 0.4043, 0.1494, 0.6237], ["O", "2i", 0.0463, 0.8464, 0.1668], ["O", "2i", 0.1497, 0.9376, 0.5965], ["O", "2i", 0.1542, 0.3365, 0.6197], ["O", "2i", 0.2277, 0.8115, 0.9043], ["O", "2i", 0.3412, 0.6614, 0.3666], ["O", "2i", 0.3517, 0.0626, 0.4043], ["O", "2i", 0.4621, 0.1556, 0.8328]], "relaxed_in": "r²SCAN", "starting_structure": "a calculated one from the Materials Project", "slab": {"atoms": 78, "thickness_A": 21.7, "surface_cell": {"a": 6.68, "b": 10.45, "gamma": 80.8}}}, "ground_state": {"method": "r²SCAN", "program": "dft", "energy_above_hull_meV_per_atom": 0, "magnetic_order": "none"}, "notes_on_the_results": {"notes": ["The values leave out spin–orbit coupling, which takes the crystal's gap from 1.36 to 1.38 eV, and can move both band edges."]}, "run_times": {"this_property": ["The learned potential PET-OMat, first guess at the structure, which DFT may not use (26 atoms): 9 s on 4 vCPUs (AMD EPYC).", "The learned potential PET-OMat, screening and relaxations of candidate slabs, 4 runs: from 2.8 min (at most 128 atoms, 1 face) to 10 min (at most 200 atoms, 2 faces) on 16 vCPUs, summing to 29 min.", "r²SCAN relaxation in a fixed cell, 10 runs (cell with vacuum): from 26 s (52 atoms, 6 k-points, 7 steps) to 88 s (78 atoms, 6 k-points, 8 steps) on 16 vCPUs, summing to 9.1 min.", "r²SCAN single point, 18 runs: from 7 s (26 atoms, 3×3×3 k-mesh) to 76 s (78 atoms, 6 k-points, cell with vacuum) on 16 vCPUs, summing to 7.8 min.", "r²SCAN single point with band energies, 6 runs: from 8 s (26 atoms, 36 k-points, bands at 1 k-point) to 2.7 min (78 atoms, 20 k-points, bands at 20 k-points, cell with vacuum) on 16 vCPUs, summing to 6.7 min.", "r²SCAN single point with band energies (26 atoms, 18 k-points, bands at 1 k-point): 24 s on 4 vCPUs (Intel Xeon).", "HSE06 single point with band energies (26 atoms, 36 k-points, bands at 1 k-point): 57 s on 32 vCPUs (Intel Xeon).", "HSE06 single point, 4 runs (52 atoms, cell with vacuum): from 45 s (4 k-points) to 4.3 min (9 k-points) on 16 vCPUs, summing to 8.7 min.", "Together these used 17 vCPU-hours.", "These runs were for 5 cuts of its faces together."]}}